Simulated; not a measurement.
{"formula": "Ba2MgUO6", "space_group": "Fm-3m", "property": "vacancy", "of": {"defect": "O vacancy", "charge": 0}, "method": {"name": "r²SCAN supercell, relaxed in a fixed cell", "program": "dft", "known_error": "In 25 pure metals the vacancy's energy was 0.3 eV from the measured one on average and up to 1.1 eV off, and O's in twelve oxides 0.8 eV and up to 1.9; no alloy or metallic compound was checked, and of magnetic compounds only two oxides, whose O vacancies were 0.3 and 0.9 eV too high."}, "notes": ["It is in a supercell of 60 atoms that repeats every 10.3 Å.", "In the compound the chemical potential of O is at most its element's, and wherever it is lower, the vacancy costs less by as much.", "Only the neutral defect was calculated, though in a crystal with a gap a charged one may cost less.", "The values leave out spin–orbit coupling.", "The remaining notes are on the crystal's structure and ground state.", "Where empty 5f levels set the gap, that in r²SCAN can be far narrower than a hybrid functional's, and we haven't tested it against measurement.", "With spin–orbit coupling a gap in r²SCAN is usually too narrow, so it needn't be nearer the real one than the gap without."], "structure": {"cell": {"a": 8.391}, "sites": [["Ba", "8c", 0.25, 0.25, 0.25], ["Mg", "4a", 0, 0, 0], ["U", "4b", 0.5, 0.5, 0.5], ["O", "24e", 0.2518, 0, 0]], "relaxed_in": "r²SCAN", "starting_structure": "a calculated one from the Materials Project"}, "values": {"formation_energy_with_its_atom_put_in_its_element_eV": 4.69, "the_same_with_no_atom_moved_eV": 5.33, "element_as": "O₂ molecules", "change_of_net_moment_muB": 2.0}, "ground_state": {"method": "r²SCAN", "program": "dft", "energy_above_hull_meV_per_atom": 0, "magnetic_order": "none"}, "notes_on_the_results": {"notes": ["Relaxing moves the nearest atoms: 1 U by 0.05 Å inwards; 1 Mg by 0.15 Å outwards.", "The crystal's gap in r²SCAN is 2.31 eV, and the vacancy leaves 1.0 electrons in it, about 1.8 eV above the valence band, and 1.0 electrons in levels about 0.2 eV under the conduction band. Its empty levels lie down to about 0.2 eV under the conduction band. In so small a cell, the vacancy's energy can lie 0.5 eV from a lone one's.", "A learned potential (PET-OMat) gave DFT its first guess, and found no other low minimum by pushing the atoms around this vacancy."]}, "run_times": {"this_property": ["The learned potential PET-OMat, relaxations of a supercell with a vacancy (59 atoms, 1 defect position): 59 s on 16 vCPUs (AMD EPYC).", "r²SCAN relaxation in a fixed cell, 2 runs (59 atoms, 8 k-points): 51 s (7 steps) and 12 min (spin-polarised, 16 steps) on 4 vCPUs (Intel Xeon).", "r²SCAN relaxation in a fixed cell (60 atoms, 8 k-points, 5 steps): 5 s on one H100 GPU.", "r²SCAN single point, 7 runs: from 10 s (10 atoms, 48 k-points) to 3.7 min (59 atoms, 8 k-points, spin-polarised) on 4 vCPUs (Intel Xeon), summing to 13 min.", "Together these used 2.0 vCPU-hours and 5 s of an H100.", "Its runs, timed or not, include those on the perfect crystal, but not any shared ones behind its element's energy."]}}